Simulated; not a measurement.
{"formula": "KYbSiS4", "space_group": "P2_1", "property": "relaxed structure and ground state", "method": {"name": "PBEsol", "program": "VASP 6.6.1", "in_general": "The crystal is relaxed with density functional theory in VASP, a plane-wave PAW code, using PBEsol, a GGA functional, with spin. DFT starts from a learned potential's guess (PET-MAD or PET-OMat) where that lies near the starting structure, and from the starting structure too where the guess goes far. A few collinear magnetic orders are tried wherever a moment survives, and the relaxation keeps the starting symmetry unless such an order lowers it. All this is at 0 K, for perfectly ordered crystals, without zero-point energy, spin–orbit coupling, a Hubbard U or long-range dispersion forces. VASP gives the energies, forces and stresses, and our own optimiser moves the atoms and the cell, with the stress corrected for the finite cutoff.", "caveats": ["The ground state's runs didn't search the filling of the open d or f shell, so a state of lower energy, perhaps with a gap, may have been missed."]}, "notes": ["Yb's 4f electrons are in the valence. Functionals often place such levels poorly, and we haven't tested PBEsol on them."], "caution": "Some of these results are doubtful; see the notes after them.", "structure": {"cell": {"a": 6.358, "b": 6.415, "c": 8.577, "beta": 107.83}, "sites": [["K", "2a", 0.2311, 0, 0.4358], ["Yb", "2a", 0.2689, 0.9695, 0.9475], ["Si", "2a", 0.2769, 0.5146, 0.1749], ["S", "2a", 0.0734, 0.5698, 0.9316], ["S", "2a", 0.0815, 0.516, 0.3328], ["S", "2a", 0.4735, 0.2493, 0.7775], ["S", "2a", 0.4786, 0.2424, 0.2034]], "relaxed_in": "PBEsol", "starting_structure": "a measured one from the Crystallography Open Database", "before_relaxation": {"space_group": "P2_1", "cell": {"a": 6.316, "b": 6.557, "c": 8.571, "beta": 108.09}, "sites": [["K", "2a", 0.2301, 0, 0.4358], ["Yb", "2a", 0.2693, 0.9786, 0.9505], ["Si", "2a", 0.2821, 0.5157, 0.174], ["S", "2a", 0.0746, 0.5715, 0.931], ["S", "2a", 0.0833, 0.5148, 0.3298], ["S", "2a", 0.4751, 0.2507, 0.7815], ["S", "2a", 0.4825, 0.2515, 0.2002]]}}, "values": {"volume_Å3_per_atom": 23.79, "density_g_per_cm3": 3.67, "formation_energy_eV_per_atom": -1.286, "band_gap_eV": 0.0, "magnetic_order": "ferromagnetic", "net_spin_moment_μB_per_formula_unit": 0.87, "largest_atomic_spin_moment_μB": 0.55}, "measured": ["Measured at 298 K: a = 6.316 Å, b = 6.557 Å, c = 8.571 Å and β = 108.09° (Zeitschrift für Kristallographie - New Crystal Structures 220, 293, 2005; COD 8102900). The relaxed volume is 1.3% smaller. In the measured cell, the relaxed fractional coordinates put every atom within 0.06 Å of its measured place."], "notes_on_the_results": {"notes": ["Relaxed KYbSiS₄: space group P2_1, 14 atoms in the primitive cell, 23.79 Å³ per atom, 3.67 g/cm³", "Neighbours: K has 8 S at 3.18 to 3.50 Å. Yb has 7 S at 2.75 to 2.86 Å. Si has 4 S at 2.10 to 2.14 Å [SiS₄ tetrahedron, angles 100 to 115°]. S1 has 1 Si at 2.12 Å, 2 Yb at 2.76 and 2.83 Å and 1 K at 3.18 Å. S2 has 1 Si at 2.10 Å, 1 Yb at 2.75 Å and 3 K (1 at 3.21, 1 at 3.29 and 1 at 3.48 Å). S3 and S4 have 1 Si at 2.13 to 2.14 Å, 2 Yb at 2.77 to 2.86 Å and 2 K at 3.28 to 3.50 Å. The shortest Yb–Si distance is 3.32 Å and K–Si 3.81 Å.", "DFT ends in this structure both from the starting structure and from a learned potential's guess.", "Formation energy: −1.286 eV per atom, from bcc K (space group Im-3m), fcc Yb (space group Fm-3m), Si (space group Fd-3m) and orthorhombic S₈ (space group Fddd).", "Magnetism: undecided, since the lowest states are too close to rank with confidence. One has opposed spins and no net moment, and the results here are for another, which is ferromagnetic, with a net moment of 0.87 μB per formula unit (μ₀M = 0.061 T). The moments within atomic spheres, whose radii are about 0.4 of each atom's shortest bond and so grow with it, are Yb 0.55, S1 0.04, S2 0.03, S3 0.05, S4 0.05 μB.", "This is the lowest state found from 11 collinear starts. On the structure relaxed from parallel spins, rougher runs with fewer k-points give the states these energies in meV per Yb, by the share of Yb–Yb pairs that are opposed: parallel, 0; none at 4.26 Å, none at 4.97 Å and all at 8.05 Å, +1.0; half at 4.26 Å, half at 4.97 Å and half at 8.05 Å, +1.5; all at 4.26 Å, all at 4.97 Å and all at 8.05 Å, +2.3. The list leaves out further states, from +3.3 up.", "Band gap (PBEsol): none, so it is a metal. The density of states at the Fermi level, averaged over about 0.1 eV, is 1.08 per eV per atom. Its spin polarisation is 79%, in favour of the minority spin. It is on the verge of being a half-metal, and isn't counted as one: the majority spin has a gap of 2.99 eV, with the Fermi level within 0.05 eV of its lower edge."]}, "run_times": {"this_calculation": ["VASP, PBEsol single point, 11 runs (14 atoms): from 65 s (72 k-points, light settings) to 8.6 min (144 k-points, spin-polarised) on 16 vCPUs, summing to 46 min.", "VASP, PBEsol single point, 9 runs (28 atoms, spin-polarised): from 4.2 min (36 k-points, light settings) to 53 min (40 k-points, light settings) on 32 vCPUs, summing to 2.4 h.", "The learned potential PET-OMat, finite-difference Hessian to precondition DFT's relaxation, 7 runs: from 9 s (14 atoms) to 17 s (28 atoms) on 4 vCPUs, summing to 87 s.", "VASP, PBEsol relaxation, 5 runs (14 atoms, spin-polarised): from 19 min (24 k-points, 7 steps) to 36 min (60 k-points, 12 steps) on 16 vCPUs, summing to 2.1 h.", "VASP, PBEsol relaxation, 2 runs (28 atoms, spin-polarised): 46 min (72 k-points, 4 steps) and 1.8 h (36 k-points, 8 steps) on 32 vCPUs (Intel Xeon).", "VASP, PBEsol single point with band energies (14 atoms, 144 k-points, bands at 177 k-points, spin-polarised): 21 min on 16 vCPUs (Intel Xeon).", "Together these used 213 vCPU-hours."]}}